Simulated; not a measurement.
{"formula": "Na2NiCl5", "space_group": "P2_1/m", "property": "band gap", "method": {"name": "HSE06, without phonons or spin–orbit coupling", "program": "dft", "known_error": "In our tests on 44 magnetic insulators of 3d metals, HSE06 missed the measured gap, mostly an edge of absorption, by 0.7 eV on average, and was usually too wide."}, "notes": ["Whether the gap is direct is judged in the zone of the magnetic cell, which is twice as large as the crystal's primitive cell and folds its bands.", "HSE06 can hold up moments and open a false gap in a compound that is really a metal, as many with one d electron or a mixed valence are.", "The remaining notes are on the crystal's structure and ground state.", "r²SCAN+U+rVV10 can choose the wrong magnetic order, or give one to a crystal that really has none."], "caution": "The crystal's structure or ground state is in some doubt; see the notes after the results.", "values": {"band_gap_eV": 1.54, "gap_type": "indirect", "least_direct_gap_eV": 1.58, "sizes_of_the_largest_moments_within_atomic_spheres_μB": {"Ni": 1.05}}, "structure": {"cell": {"a": 5.357, "b": 11.757, "c": 6.601, "beta": 110.31}, "sites": [["Na", "4f", 0.1763, 0.0803, 0.3325], ["Ni", "2e", 0.8294, 0.25, 0.6374], ["Cl", "2e", 0.2776, 0.25, 0.6245], ["Cl", "4f", 0.0901, 0.6188, 0.1082], ["Cl", "4f", 0.3044, 0.6131, 0.6178]], "relaxed_in": "r²SCAN+U+rVV10 (U = 2.4 eV on Ni)", "starting_structure": "a calculated one from the Alexandria database"}, "ground_state": {"method": "r²SCAN+U+rVV10", "program": "dft", "energy_above_hull_meV_per_atom": 137, "band_gap_eV": 0.59, "magnetic_order": "antiferromagnetic"}, "notes_on_the_results": {"notes": ["The remaining notes are on the crystal's structure and ground state.", "The crystal's relaxation began in space group Cmcm with 16 atoms in the primitive cell, and didn't keep that symmetry.", "In rougher runs, whose k-points may differ, another magnetic order lies only 1.0 meV per Ni above the one that is given, and has a gap in r²SCAN+U+rVV10 that is about 0.3 eV wider."]}, "run_times": {"this_property": ["HSE06 single point with band energies (32 atoms, 12 k-points, bands at 11 k-points, spin-polarised): 2.4 min on 32 vCPUs (Intel Xeon)."]}}